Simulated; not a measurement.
{"formula": "Cs6I5", "space_group": "C2/m", "property": "refractive index and optical absorption", "method": {"name": "r²SCAN+rVV10 by independent particles, moved to HSE06's gap, without excitons, local fields, phonons or spin–orbit coupling", "program": "dft", "known_error": "We have no test on magnets, and in our tests on 54 other crystals with direct gaps over 1.2 eV, it missed the refractive index measured below the gap by 3% on average."}, "notes": ["In a magnet one shift for all transitions is crude, and those within an ion's own shell, which colour many such crystals, are missing. If p, d or f levels of I form a band edge, spin–orbit coupling mixes them, which can brighten a weak or forbidden transition, though not one that parity forbids.", "The onsets share the error of HSE06's gap. We have no test on such magnets, and in our tests on 44 magnetic insulators of 3d metals HSE06 missed the measured gap by 0.7 eV on average.", "The remaining notes are on the crystal's structure and ground state.", "r²SCAN+rVV10 can choose the wrong magnetic order, or give one to a crystal that really has none."], "caution": "Some of these results are doubtful; see the notes after them.", "structure": {"cell": {"a": 9.386, "b": 16.24, "c": 9.382, "beta": 109.55}, "sites": [["Cs", "4i", 0.2545, 0, 0.7501], ["Cs", "8j", 0.2457, 0.336, 0.7461], ["I", "2a", 0, 0, 0], ["I", "4g", 0, 0.3299, 0], ["I", "4h", 0, 0.1658, 0.5]], "relaxed_in": "r²SCAN+rVV10", "starting_structure": "a calculated one from the Alexandria database"}, "values": {"refractive_index_at_long_wavelengths": 1.98, "electronic_permittivity": 3.93, "refractive_index_at_589_nm": 1.46, "refractive_index_at_589_nm_by_polarisation": {"along b": 1.45, "at 39° from a": 1.45, "at 19° from c": 1.48}, "birefringence_at_long_wavelengths": 0.035, "birefringence_at_589_nm": 0.034, "abbe_number": null, "onset_of_direct_absorption_at_1_per_μm_eV": 0.74, "onset_above_band_gap_eV": 0.17, "onset_of_direct_absorption_at_10_per_μm_eV": 0.82, "direct_absorption_at_589_nm_per_μm": 1.9, "efficiency_of_an_ideal_solar_cell_0.5_μm_thick_by_direct_absorption_percent": 12.2}, "ground_state": {"method": "r²SCAN+rVV10", "program": "dft", "energy_above_hull_meV_per_atom": 55, "magnetic_order": "antiferromagnetic"}, "notes_on_the_results": {"notes": ["Every transition is moved down by 0.01 eV, which makes the least direct gap 0.74 eV, as in HSE06. The band gap in HSE06 is 0.58 eV, and without phonons nothing is absorbed between the two.", "The transition across r²SCAN+rVV10's least direct gap is weak: its Kane energy 2|p|²/m is 0.38 eV, as a mean over polarisations. No transition at that point up to 3.0 eV higher has a mean Kane energy of 1 eV.", "The polarisations' onsets lie close together: their spread, from where one reaches 1 per μm to where all do, is 0.04 eV.", "Light of 589 nm lies above the direct gap, so the index there is the real part of a complex one, which we haven't tested and which can change fast with the wavelength. The mean index rises by 0.2692 from 656 to 486 nm, for an Abbe number of 1.7, which doesn't count, since the crystal absorbs at or near those wavelengths.", "The mean indices, the absorption, its onsets and the efficiency are from n and k averaged over the three principal polarisations, whose permittivities are the eigenvalues of the complex tensor. The electronic permittivity is the mean of those eigenvalues in the static limit, and so needn't be the mean index squared. At 589 nm the three polarisations have indices of 1.45, 1.45 and 1.47, and coefficients 4πk/λ of 2.0, 2.6 and 1.1 per μm. Where the polarisations differ much, a real film or powder can be far from their mean, depending on its grains' size and orientation.", "Sunlight (AM1.5G) offers 63.4 mA/cm² above the band gap of 0.58 eV, of which a film 500 nm thick on a mirror, with no reflection at its front, absorbs 43.9 by direct transitions. With only the radiative loss of a perfect absorber with that gap, a film's efficiency would be 12.2%.", "Where absorption is strong near so narrow a direct gap, a small error in that gap changes the index greatly, even at long wavelengths. So the index, the permittivity and any birefringence may be far off.", "The remaining notes are on the crystal's structure and ground state.", "Each spin is spread over several atoms or lies between them. The spin density's absolute value adds up to 0.95 μB per formula unit, and the moments within atomic spheres, without their signs, to 0.11. The state that counts as parallel spins has a net moment of 1.00 μB per formula unit."]}, "run_times": {"this_property": ["HSE06 single point with band energies (22 atoms, 3 k-points, bands at 5 k-points, spin-polarised): 55 s on 32 vCPUs (Intel Xeon).", "r²SCAN+rVV10 single point with independent-particle optics, 2 runs (22 atoms, 32 k-points, spin-polarised): 2.6 min (1 k-point for the optics, 47 empty bands) and 2.8 h (212 empty bands, k·p interpolation between the k-points) on 16 vCPUs (Intel Xeon).", "Together these used 46 vCPU-hours."]}}